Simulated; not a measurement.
{"material": "TaSn₂ on SiGe(110)", "family": "metallic compounds on silicon and germanium", "design": {"semiconductor": "SiGe", "face": "(110)", "contact": "TaSn2"}, "name": "TaSn₂ on SiGe(110)", "semiconductor": "SiGe", "semiconductor_face": "(110)", "contact": "TaSn2", "contact_structure": "relaxed from COD 1527604", "contact_space_group": "Fddd", "spin": "none, so any magnetic order is left out", "terminating_element": null, "segregated_element": null, "method": "Periodic cells of alternating semiconductor and contact, each with two interfaces and its own orientation of the contact, which takes the strain. The learned potential PET-MAD chose each cell's endings and arrangement. Our DFT code then relaxed all but the semiconductor's middle in r²SCAN (PAW, 480 eV). A barrier joins r²SCAN's Fermi level to the bulk's HSE06 band edges through the electrostatic potential in that middle, with spin–orbit coupling in the valence edge. It and the interface energy are means of the cell's two interfaces. The interface energy is against the bulk semiconductor and the strained contact, whose strain energy is the learned potential's, at the chemical potentials given, which are in the middle of any range that is left free, and against the pure element for any added atoms. That with no reservoir has each cell at the potentials that favour it least, of those that the two crystals allow. A relaxation has settled once its forces are under 0.12 eV/Å and the next step promises under 0.03 eV, or once they are under 0.35 eV/Å and two steps have gained under 0.03 eV.", "check_against_measurements": {"summary": "This method failed its comparison with measurements on such contacts. Against published barriers of 12 compound contacts on Si and Ge, half of them sputtered nitrides and most with one reading, it was 0.30 eV off (root mean square). The difference between two contacts was 0.36 eV off, which is worse than the 0.26 eV of predicting none, and had the right sign in only 7 of 18 pairs that differ by 0.2 eV or more. Three of the nitrides, including the worst miss, had an amorphous layer at the interface, which the calculation lacks, but it fails without them too. SiGe and interface energies are unchecked. So these values are this method's, and aren't known to be a real contact's.", "properties": {}}, "notes": ["every interface is clean and at 0 K; the search lets the outer 3 to 4 Å of each crystal mix, which for a reactive metal can take up most or all of the contact, as that may be only 11 Å thick", "the search is short and can miss the lowest arrangement, and the barriers have no image lowering or band bending", "the k-mesh is shifted to leave out the zone's centre, so states at a band's very edge aren't sampled; a negative barrier means that the Fermi level lies in the band, and its size is rough", "VASP supplied the band edges' small steps from the k-mesh to the true extrema, and the spin–orbit shift", "SiGe is an ordered crystal, which stands for the alloy with equal parts"], "electron_barrier_eV": 0.71, "hole_barrier_eV": 0.32, "hse06_band_gap_eV": 1.03, "interface_energy_J_per_m2": 1.0, "interface_energy_with_no_reservoir_J_per_m2": 1.01, "values_are": "means over the cells", "cells_without_a_result": 0, "barrier_standard_error_eV": 0.07, "barrier_standard_error_is": "from the 0.14 eV by which such a contact's cells usually scatter", "chemical_potentials_against_the_elements_eV": {"Si": 0.01, "Ge": 0.01, "Ta": -0.12, "Sn": -0.05}, "cells": [{"contact_face": "(001)", "contact_strains_percent": [-0.1, -2.3], "area_angstrom2": 108.7, "formula": "Ge64Si65Sn48Ta24", "electron_barrier_eV": 0.77, "hole_barrier_eV": 0.26, "interface_energy_J_per_m2": 0.92, "k_mesh": [6, 2, 1], "largest_force_eV_per_angstrom": 0.096, "relaxation_settled": true, "thickest_mixed_layer_angstrom": 0.0, "contact_atoms": 72, "contact_atoms_over_3.6_angstrom_from_the_semiconductors": 49, "structure_from_the_learned_potential": {"lattice_angstrom": [[0.0, 5.545, 0.0], [-19.603, 0.0, 0.0], [4.476, 1.665, 40.192]], "species": ["Sn", "Sn", "Sn", "Sn", "Ta", "Ta", "Ta", "Ta", "Ta", "Ta", "Ta", "Ta", "Sn", "Sn", "Sn", "Sn", "Sn", "Sn", "Sn", "Sn", "Sn", "Sn", "Sn", "Sn", "Si", "Ge", "Si", "Ge", "Ge", "Si", "Si", "Ge", "Ge", "Si", "Si", "Ge", "Ge", "Ge", "Si", "Si", "Ge", "Ge", "Si", "Si", "Si", "Si", "Ge", "Si", "Si", "Si", "Ge", "Ge", "Ge", "Ge", "Si", "Si", "Si", "Si", "Si", "Ge", "Ge", "Ge", "Ge", "Ge", "Si", "Si", "Si", "Si", "Si", "Ge", "Ge", "Ge", "Ge", "Ge", "Si", "Si", "Si", "Si", "Si", "Ge", "Ge", "Ge", "Ge", "Ge", "Si", "Si", "Si", "Si", "Si", "Ge", "Ge", "Ge", "Ge", "Ge", "Si", "Si", "Si", "Si", "Si", "Ge", "Ge", "Ge", "Ge", "Ge", "Si", "Si", "Si", "Si", "Si", "Ge", "Ge", "Ge", "Ge", "Ge", "Si", "Si", "Si", "Si", "Si", "Ge", "Ge", "Ge", "Ge", "Ge", "Si", "Ge", "Ge", "Ge", "Ge", "Si", "Ge", "Si", "Si", "Si", "Si", "Ge", "Si", "Si", "Ge", "Ge", "Ge", "Si", "Ge", "Si", "Ge", "Ge", "Si", "Si", "Si", "Si", "Ge", "Ge", "Si", "Sn", "Sn", "Sn", "Sn", "Ta", "Ta", "Ta", "Ta", "Ta", "Ta", "Ta", "Ta", "Sn", "Sn", "Sn", "Sn", "Sn", "Sn", "Sn", "Sn", "Sn", "Sn", "Sn", "Sn", "Sn", "Sn", "Sn", "Sn", "Ta", "Ta", "Ta", "Ta", "Ta", "Ta", "Ta", "Ta", "Sn", "Sn", "Sn", "Sn", "Sn", "Sn", "Sn", "Sn", "Sn", "Sn", "Sn", "Sn"], "cartesian_positions_angstrom": [[-18.26, 3.384, -17.877], [-3.546, 0.735, -17.447], [-13.366, 0.612, -17.484], [-8.495, 3.508, -17.105], [-15.905, 4.681, -16.688], [-0.97, 2.135, -16.515], [-13.452, 3.406, -16.444], [-3.489, 3.475, -16.396], [-11.007, 2.022, -16.319], [-5.969, 4.945, -16.302], [-18.24, 0.634, -16.489], [-8.483, 0.723, -16.181], [-5.982, 2.202, -15.816], [-1.174, 4.927, -15.981], [-15.729, 1.849, -15.894], [-10.983, 4.774, -15.662], [-18.07, 3.566, -14.946], [-14.506, 4.951, -14.183], [-4.069, 5.09, -14.062], [-2.491, 1.915, -14.072], [-12.999, 1.827, -14.042], [-9.768, 1.728, -13.828], [-7.073, 0.236, -13.605], [-19.07, 0.885, -13.672], [-17.775, 2.789, -12.029], [-11.661, 4.467, -11.954], [-6.019, 2.45, -11.86], [-15.625, 4.068, -11.899], [-0.04, 4.333, -11.817], [-1.99, 2.883, -11.732], [-13.508, 2.892, -11.707], [-4.102, 3.977, -11.683], [-7.749, 4.084, -11.636], [-9.839, 2.94, -11.591], [-15.674, 5.567, -9.964], [-17.634, 1.457, -9.936], [-1.972, 1.364, -9.852], [-13.665, 1.378, -9.846], [-3.968, 5.504, -9.82], [-11.717, 5.545, -9.818], [-9.774, 1.388, -9.749], [-5.902, 1.346, -9.743], [-19.578, 5.585, -9.797], [-7.831, 5.506, -9.718], [-17.616, 2.78, -7.913], [-1.96, 2.756, -7.875], [-15.678, 4.208, -7.931], [-13.737, 2.778, -7.886], [-5.873, 2.778, -7.824], [-9.804, 2.762, -7.798], [-11.76, 4.153, -7.855], [-19.59, 4.152, -7.865], [-3.906, 4.158, -7.836], [-7.846, 4.138, -7.771], [-11.782, -0.006, -5.888], [-7.838, 0.012, -5.853], [-3.906, 0.001, -5.878], [0.014, -0.005, -5.894], [-15.684, -0.003, -5.912], [-13.733, 1.402, -5.901], [-9.814, 1.37, -5.858], [-5.867, 1.384, -5.874], [-1.944, 1.388, -5.892], [-17.632, 1.402, -5.916], [-9.802, 2.772, -3.921], [-5.881, 2.772, -3.921], [-1.96, 2.772, -3.921], [-17.643, 2.772, -3.921], [-13.722, 2.772, -3.921], [-11.762, 4.158, -3.921], [-7.841, 4.158, -3.921], [-3.921, 4.158, -3.921], [0.0, 4.158, -3.921], [-15.682, 4.158, -3.921], [-7.841, 0.0, -1.96], [-3.921, 0.0, -1.96], [0.0, 0.0, -1.96], [-15.682, 0.0, -1.96], [-11.762, 0.0, -1.96], [-9.802, 1.386, -1.96], [-5.881, 1.386, -1.96], [-1.96, 1.386, -1.96], [-17.643, 1.386, -1.96], [-13.722, 1.386, -1.96], [-5.881, 2.772, 0.0], [-1.96, 2.772, 0.0], [-17.643, 2.772, 0.0], [-13.722, 2.772, 0.0], [-9.802, 2.772, 0.0], [-7.841, 4.158, 0.0], [-3.921, 4.158, 0.0], [0.0, 4.158, 0.0], [-15.682, 4.158, 0.0], [-11.762, 4.158, 0.0], [-3.921, 0.0, 1.96], [0.0, 0.0, 1.96], [-15.682, 0.0, 1.96], [-11.762, 0.0, 1.96], [-7.841, 0.0, 1.96], [-5.881, 1.386, 1.96], [-1.96, 1.386, 1.96], [-17.643, 1.386, 1.96], [-13.722, 1.386, 1.96], [-9.802, 1.386, 1.96], [-1.96, 2.772, 3.921], [-17.643, 2.772, 3.921], [-13.722, 2.772, 3.921], [-9.802, 2.772, 3.921], [-5.881, 2.772, 3.921], [-3.921, 4.158, 3.921], [0.0, 4.158, 3.921], [-15.682, 4.158, 3.921], [-11.762, 4.158, 3.921], [-7.841, 4.158, 3.921], [-0.003, -0.009, 5.907], [-15.71, 0.002, 5.877], [-11.788, 0.017, 5.852], [-7.809, 0.02, 5.863], [-3.913, -0.044, 5.948], [-1.963, 1.378, 5.903], [-17.657, 1.394, 5.883], [-13.75, 1.395, 5.887], [-9.805, 1.362, 5.845], [-5.843, 1.4, 5.912], [-9.822, 2.812, 7.732], [-7.84, 4.139, 7.777], [-11.808, 4.164, 7.784], [-15.718, 4.17, 7.837], [-19.581, 4.162, 7.885], [-13.773, 2.81, 7.836], [-3.884, 4.117, 7.97], [-17.663, 2.737, 7.873], [-1.908, 2.72, 7.907], [-5.883, 2.722, 7.938], [-11.852, 0.147, 9.621], [-9.828, 1.468, 9.684], [-8.016, 5.398, 9.804], [-15.61, 0.044, 9.767], [-5.984, 1.232, 9.906], [-17.593, 1.359, 9.857], [-13.764, 1.566, 9.86], [-3.824, 5.54, 9.973], [-1.764, 1.409, 9.937], [-19.552, 5.332, 10.014], [-8.665, 3.407, 11.209], [-0.696, 3.211, 11.502], [-2.996, 4.491, 11.932], [-6.56, 2.414, 11.93], [-15.728, 4.62, 11.891], [-17.079, 2.616, 11.896], [-11.893, 5.243, 11.929], [-5.618, 4.686, 12.192], [-10.654, 1.875, 12.105], [-13.893, 2.296, 12.592], [-18.706, 5.188, 13.183], [-8.969, 5.245, 13.369], [-3.931, 2.301, 13.562], [-16.271, 0.946, 13.81], [-13.849, 5.035, 13.793], [-8.76, 2.426, 13.853], [-18.741, 2.406, 13.924], [-11.35, 3.633, 13.871], [-1.552, 3.796, 14.012], [-6.374, 0.917, 14.051], [-3.95, 5.11, 14.25], [-1.461, 0.998, 14.948], [-16.253, 3.712, 14.887], [-11.436, 0.937, 14.958], [-6.404, 3.71, 15.114], [-14.641, 0.97, 16.24], [-13.016, 3.657, 16.249], [-17.863, 0.983, 16.351], [-9.688, 3.66, 16.352], [-8.036, 0.959, 16.438], [-19.499, 3.753, 16.441], [-4.785, 0.952, 16.618], [-3.127, 3.763, 16.614], [-1.542, 0.982, 18.06], [-16.272, 3.726, 17.897], [-11.299, 0.924, 17.902], [-6.386, 3.726, 18.12], [-18.688, 5.134, 18.816], [-13.79, 2.316, 18.673], [-8.866, 5.083, 18.776], [-3.972, 2.352, 18.992], [-16.25, 0.965, 18.816], [-11.326, 3.686, 18.764], [-6.424, 0.95, 19.016], [-1.523, 3.754, 19.018], [-18.673, 2.357, 19.745], [-13.79, 5.087, 19.421], [-8.897, 2.313, 19.704], [-3.97, 5.13, 19.946], [-17.057, 5.094, 21.244], [-12.153, 2.3, 21.151], [-7.261, 5.09, 21.363], [-2.375, 2.344, 21.445], [-0.698, 5.191, 21.376], [-15.383, 2.325, 21.209], [-10.492, 5.038, 21.169], [-5.603, 2.367, 21.451]]}, "structure_relaxed_in_r2scan": {"lattice_angstrom": [[0.0, 5.545, 0.0], [-19.603, 0.0, 0.0], [4.491, 1.664, 40.147]], "species": ["Sn", "Sn", "Sn", "Sn", "Ta", "Ta", "Ta", "Ta", "Ta", "Ta", "Ta", "Ta", "Sn", "Sn", "Sn", "Sn", "Sn", "Sn", "Sn", "Sn", "Sn", "Sn", "Sn", "Sn", "Si", "Ge", "Si", "Ge", "Ge", "Si", "Si", "Ge", "Ge", "Si", "Si", "Ge", "Ge", "Ge", "Si", "Si", "Ge", "Ge", "Si", "Si", "Si", "Si", "Ge", "Si", "Si", "Si", "Ge", "Ge", "Ge", "Ge", "Si", "Si", "Si", "Si", "Si", "Ge", "Ge", "Ge", "Ge", "Ge", "Si", "Si", "Si", "Si", "Si", "Ge", "Ge", "Ge", "Ge", "Ge", "Si", "Si", "Si", "Si", "Si", "Ge", "Ge", "Ge", "Ge", "Ge", "Si", "Si", "Si", "Si", "Si", "Ge", "Ge", "Ge", "Ge", "Ge", "Si", "Si", "Si", "Si", "Si", "Ge", "Ge", "Ge", "Ge", "Ge", "Si", "Si", "Si", "Si", "Si", "Ge", "Ge", "Ge", "Ge", "Ge", "Si", "Si", "Si", "Si", "Si", "Ge", "Ge", "Ge", "Ge", "Ge", "Si", "Ge", "Ge", "Ge", "Ge", "Si", "Ge", "Si", "Si", "Si", "Si", "Ge", "Si", "Si", "Ge", "Ge", "Ge", "Si", "Ge", "Si", "Ge", "Ge", "Si", "Si", "Si", "Si", "Ge", "Ge", "Si", "Sn", "Sn", "Sn", "Sn", "Ta", "Ta", "Ta", "Ta", "Ta", "Ta", "Ta", "Ta", "Sn", "Sn", "Sn", "Sn", "Sn", "Sn", "Sn", "Sn", "Sn", "Sn", "Sn", "Sn", "Sn", "Sn", "Sn", "Sn", "Ta", "Ta", "Ta", "Ta", "Ta", "Ta", "Ta", "Ta", "Sn", "Sn", "Sn", "Sn", "Sn", "Sn", "Sn", "Sn", "Sn", "Sn", "Sn", "Sn"], "cartesian_positions_angstrom": [[-18.298, 3.407, -17.805], [-3.547, 0.739, -17.413], [-13.378, 0.602, -17.439], [-8.495, 3.499, -17.11], [-15.922, 4.682, -16.688], [-0.945, 2.142, -16.461], [-13.467, 3.399, -16.41], [-3.498, 3.486, -16.367], [-11.014, 2.008, -16.289], [-5.974, 4.948, -16.263], [-18.222, 0.638, -16.462], [-8.483, 0.709, -16.183], [-6.002, 2.201, -15.722], [-1.186, 4.941, -15.919], [-15.722, 1.851, -15.826], [-10.979, 4.756, -15.55], [-18.145, 3.569, -14.909], [-14.478, 4.949, -14.183], [-4.046, 5.103, -14.045], [-2.495, 1.912, -14.056], [-13.004, 1.831, -14.021], [-9.768, 1.663, -13.783], [-7.103, 0.195, -13.579], [-19.039, 0.891, -13.616], [-17.792, 2.792, -12.003], [-11.642, 4.488, -11.952], [-6.02, 2.427, -11.855], [-15.619, 4.058, -11.914], [-0.052, 4.334, -11.832], [-2.0, 2.895, -11.725], [-13.49, 2.906, -11.697], [-4.117, 3.98, -11.67], [-7.744, 4.071, -11.609], [-9.848, 2.942, -11.571], [-15.664, 5.556, -9.961], [-17.629, 1.438, -9.924], [-1.978, 1.366, -9.851], [-13.659, 1.38, -9.84], [-3.977, 5.508, -9.801], [-11.705, 5.558, -9.811], [-9.763, 1.394, -9.731], [-5.905, 1.347, -9.73], [-19.591, 5.582, -9.804], [-7.825, 5.504, -9.695], [-17.615, 2.785, -7.912], [-1.963, 2.757, -7.871], [-15.675, 4.202, -7.927], [-13.732, 2.78, -7.88], [-5.876, 2.786, -7.817], [-9.797, 2.767, -7.783], [-11.756, 4.15, -7.859], [-19.596, 4.15, -7.87], [-3.907, 4.153, -7.828], [-7.849, 4.136, -7.758], [-11.779, -0.008, -5.89], [-7.837, 0.014, -5.849], [-3.906, 0.002, -5.876], [0.014, -0.007, -5.897], [-15.681, 0.0, -5.914], [-13.731, 1.4, -5.9], [-9.815, 1.367, -5.854], [-5.868, 1.383, -5.873], [-1.946, 1.385, -5.892], [-17.633, 1.401, -5.918], [-9.802, 2.772, -3.921], [-5.881, 2.772, -3.921], [-1.96, 2.772, -3.921], [-17.643, 2.772, -3.921], [-13.722, 2.772, -3.921], [-11.762, 4.158, -3.921], [-7.841, 4.158, -3.921], [-3.921, 4.158, -3.921], [0.0, 4.158, -3.921], [-15.682, 4.158, -3.921], [-7.841, 0.0, -1.96], [-3.921, 0.0, -1.96], [0.0, 0.0, -1.96], [-15.682, 0.0, -1.96], [-11.762, 0.0, -1.96], [-9.802, 1.386, -1.96], [-5.881, 1.386, -1.96], [-1.96, 1.386, -1.96], [-17.643, 1.386, -1.96], [-13.722, 1.386, -1.96], [-5.881, 2.772, 0.0], [-1.96, 2.772, 0.0], [-17.643, 2.772, 0.0], [-13.722, 2.772, 0.0], [-9.802, 2.772, 0.0], [-7.841, 4.158, 0.0], [-3.921, 4.158, 0.0], [0.0, 4.158, 0.0], [-15.682, 4.158, 0.0], [-11.762, 4.158, 0.0], [-3.921, 0.0, 1.96], [0.0, 0.0, 1.96], [-15.682, 0.0, 1.96], [-11.762, 0.0, 1.96], [-7.841, 0.0, 1.96], [-5.881, 1.386, 1.96], [-1.96, 1.386, 1.96], [-17.643, 1.386, 1.96], [-13.722, 1.386, 1.96], [-9.802, 1.386, 1.96], [-1.96, 2.772, 3.921], [-17.643, 2.772, 3.921], [-13.722, 2.772, 3.921], [-9.802, 2.772, 3.921], [-5.881, 2.772, 3.921], [-3.921, 4.158, 3.921], [0.0, 4.158, 3.921], [-15.682, 4.158, 3.921], [-11.762, 4.158, 3.921], [-7.841, 4.158, 3.921], [0.01, 0.004, 5.891], [-15.707, 0.004, 5.87], [-11.786, 0.018, 5.844], [-7.812, 0.023, 5.862], [-3.914, -0.039, 5.94], [-1.962, 1.372, 5.888], [-17.648, 1.398, 5.878], [-13.746, 1.394, 5.884], [-9.81, 1.36, 5.839], [-5.845, 1.397, 5.909], [-9.82, 2.816, 7.717], [-7.841, 4.133, 7.774], [-11.804, 4.179, 7.78], [-15.712, 4.182, 7.831], [-19.565, 4.174, 7.864], [-13.768, 2.822, 7.816], [-3.879, 4.127, 7.964], [-17.652, 2.738, 7.868], [-1.892, 2.743, 7.86], [-5.879, 2.716, 7.938], [-11.871, 0.16, 9.617], [-9.828, 1.452, 9.669], [-8.023, 5.372, 9.811], [-15.594, 0.048, 9.753], [-5.964, 1.218, 9.927], [-17.582, 1.376, 9.869], [-13.77, 1.607, 9.85], [-3.764, 5.564, 9.969], [-1.726, 1.445, 9.882], [-19.558, 5.324, 10.001], [-8.659, 3.324, 11.19], [-0.742, 3.225, 11.48], [-3.032, 4.467, 11.933], [-6.562, 2.386, 11.94], [-15.713, 4.675, 11.895], [-16.994, 2.599, 11.916], [-11.895, 5.184, 11.911], [-5.685, 4.665, 12.256], [-10.701, 1.901, 12.124], [-13.91, 2.313, 12.569], [-18.687, 5.143, 13.204], [-8.97, 5.233, 13.385], [-3.922, 2.288, 13.543], [-16.29, 0.949, 13.835], [-13.835, 5.066, 13.788], [-8.808, 2.42, 13.875], [-18.746, 2.383, 13.911], [-11.36, 3.656, 13.884], [-1.568, 3.784, 14.017], [-6.411, 0.942, 14.063], [-3.964, 5.111, 14.255], [-1.477, 0.983, 14.959], [-16.242, 3.706, 14.876], [-11.457, 0.947, 14.908], [-6.436, 3.724, 15.086], [-14.638, 0.938, 16.255], [-13.041, 3.704, 16.261], [-17.88, 1.023, 16.389], [-9.686, 3.604, 16.379], [-8.039, 0.974, 16.459], [-19.496, 3.724, 16.441], [-4.748, 0.94, 16.636], [-3.136, 3.765, 16.605], [-1.539, 0.979, 17.98], [-16.278, 3.739, 17.832], [-11.299, 0.916, 17.819], [-6.392, 3.701, 18.109], [-18.69, 5.138, 18.793], [-13.795, 2.328, 18.648], [-8.858, 5.076, 18.755], [-3.961, 2.351, 18.968], [-16.251, 0.983, 18.831], [-11.324, 3.68, 18.76], [-6.407, 0.93, 19.032], [-1.522, 3.751, 19.029], [-18.653, 2.372, 19.802], [-13.787, 5.099, 19.472], [-8.91, 2.302, 19.745], [-3.946, 5.124, 19.999], [-17.039, 5.097, 21.236], [-12.142, 2.303, 21.126], [-7.24, 5.076, 21.366], [-2.342, 2.325, 21.432], [-0.713, 5.188, 21.369], [-15.393, 2.358, 21.199], [-10.494, 5.053, 21.136], [-5.605, 2.364, 21.434]]}}, {"contact_face": "(001)", "contact_strains_percent": [-0.2, -2.2], "area_angstrom2": 108.7, "formula": "Ge65Si64Sn48Ta24", "electron_barrier_eV": 0.79, "hole_barrier_eV": 0.25, "interface_energy_J_per_m2": 0.93, "k_mesh": [6, 2, 1], "largest_force_eV_per_angstrom": 0.173, "relaxation_settled": true, "thickest_mixed_layer_angstrom": 0.0, "contact_atoms": 72, "contact_atoms_over_3.6_angstrom_from_the_semiconductors": 48, "structure_from_the_learned_potential": {"lattice_angstrom": [[0.0, 5.545, 0.0], [-19.603, 0.0, 0.0], [2.184, -0.088, 40.224]], "species": ["Sn", "Sn", "Sn", "Sn", "Ta", "Ta", "Ta", "Ta", "Ta", "Ta", "Ta", "Ta", "Sn", "Sn", "Sn", "Sn", "Sn", "Sn", "Sn", "Sn", "Sn", "Sn", "Sn", "Sn", "Si", "Ge", "Si", "Ge", "Ge", "Si", "Si", "Ge", "Ge", "Si", "Ge", "Si", "Ge", "Ge", "Si", "Si", "Ge", "Ge", "Si", "Si", "Si", "Si", "Si", "Ge", "Si", "Si", "Ge", "Ge", "Ge", "Ge", "Si", "Si", "Si", "Si", "Si", "Ge", "Ge", "Ge", "Ge", "Ge", "Si", "Si", "Si", "Si", "Si", "Ge", "Ge", "Ge", "Ge", "Ge", "Si", "Si", "Si", "Si", "Si", "Ge", "Ge", "Ge", "Ge", "Ge", "Si", "Si", "Si", "Si", "Si", "Ge", "Ge", "Ge", "Ge", "Ge", "Si", "Si", "Si", "Si", "Si", "Ge", "Ge", "Ge", "Ge", "Ge", "Si", "Si", "Si", "Si", "Si", "Ge", "Ge", "Ge", "Ge", "Ge", "Si", "Si", "Si", "Si", "Si", "Ge", "Ge", "Ge", "Ge", "Ge", "Si", "Si", "Ge", "Ge", "Ge", "Ge", "Si", "Ge", "Si", "Si", "Ge", "Si", "Ge", "Si", "Ge", "Ge", "Si", "Si", "Ge", "Si", "Si", "Ge", "Ge", "Ge", "Ge", "Si", "Si", "Si", "Ge", "Sn", "Sn", "Sn", "Sn", "Ta", "Ta", "Ta", "Ta", "Ta", "Ta", "Ta", "Ta", "Sn", "Sn", "Sn", "Sn", "Sn", "Sn", "Sn", "Sn", "Sn", "Sn", "Sn", "Sn", "Sn", "Sn", "Sn", "Sn", "Ta", "Ta", "Ta", "Ta", "Ta", "Ta", "Ta", "Ta", "Sn", "Sn", "Sn", "Sn", "Sn", "Sn", "Sn", "Sn", "Sn", "Sn", "Sn", "Sn"], "cartesian_positions_angstrom": [[-5.235, 3.379, -17.787], [-0.325, 0.735, -17.432], [-10.135, 0.592, -17.461], [-15.0, 3.495, -17.219], [-7.6, 4.671, -16.567], [-10.066, 3.386, -16.472], [-0.382, 3.472, -16.427], [-5.254, 0.627, -16.489], [-15.013, 0.712, -16.319], [-2.932, 2.14, -16.374], [-12.502, 2.007, -16.326], [-17.504, 4.931, -16.304], [-2.686, 4.931, -15.91], [-17.488, 2.19, -15.853], [-7.771, 1.845, -15.838], [-12.535, 4.759, -15.719], [-5.419, 3.597, -14.87], [-9.034, 4.944, -14.143], [-19.377, 5.069, -14.063], [-1.33, 1.9, -14.037], [-10.549, 1.808, -14.041], [-13.776, 1.764, -13.885], [-16.375, 0.192, -13.659], [-4.405, 0.919, -13.666], [-5.732, 2.809, -12.016], [-11.845, 4.455, -11.96], [-17.488, 2.448, -11.876], [-7.897, 4.059, -11.871], [-3.847, 4.347, -11.818], [-1.899, 2.891, -11.723], [-10.013, 2.877, -11.705], [-19.388, 3.985, -11.669], [-15.757, 4.081, -11.64], [-13.675, 2.931, -11.614], [-5.88, 1.457, -9.938], [-7.843, 5.565, -9.951], [-1.929, 1.373, -9.845], [-9.853, 1.369, -9.842], [-19.537, 5.519, -9.815], [-11.801, 5.533, -9.82], [-13.737, 1.382, -9.765], [-17.6, 1.356, -9.752], [-3.931, 5.597, -9.795], [-15.682, 5.507, -9.722], [-5.897, 2.782, -7.915], [-9.786, 2.773, -7.885], [-1.952, 2.763, -7.87], [-7.838, 4.201, -7.926], [-17.641, 2.782, -7.826], [-13.713, 2.756, -7.807], [-3.922, 4.158, -7.866], [-11.757, 4.148, -7.856], [-0.0, 4.162, -7.837], [-15.663, 4.137, -7.777], [-11.74, -0.008, -5.889], [-7.836, -0.004, -5.912], [-3.931, -0.002, -5.894], [-0.008, 0.002, -5.877], [-15.681, 0.01, -5.856], [-13.704, 1.368, -5.86], [-9.785, 1.398, -5.899], [-5.887, 1.403, -5.918], [-1.968, 1.388, -5.892], [-17.647, 1.384, -5.875], [-9.802, 2.772, -3.921], [-5.881, 2.772, -3.921], [-1.96, 2.772, -3.921], [-17.643, 2.772, -3.921], [-13.722, 2.772, -3.921], [-11.762, 4.158, -3.921], [-7.841, 4.158, -3.921], [-3.921, 4.158, -3.921], [0.0, 4.158, -3.921], [-15.682, 4.158, -3.921], [-7.841, 0.0, -1.96], [-3.921, 0.0, -1.96], [0.0, 0.0, -1.96], [-15.682, 0.0, -1.96], [-11.762, 0.0, -1.96], [-9.802, 1.386, -1.96], [-5.881, 1.386, -1.96], [-1.96, 1.386, -1.96], [-17.643, 1.386, -1.96], [-13.722, 1.386, -1.96], [-5.881, 2.772, 0.0], [-1.96, 2.772, 0.0], [-17.643, 2.772, 0.0], [-13.722, 2.772, 0.0], [-9.802, 2.772, 0.0], [-7.841, 4.158, 0.0], [-3.921, 4.158, 0.0], [0.0, 4.158, 0.0], [-15.682, 4.158, 0.0], [-11.762, 4.158, 0.0], [-3.921, 0.0, 1.96], [0.0, 0.0, 1.96], [-15.682, 0.0, 1.96], [-11.762, 0.0, 1.96], [-7.841, 0.0, 1.96], [-5.881, 1.386, 1.96], [-1.96, 1.386, 1.96], [-17.643, 1.386, 1.96], [-13.722, 1.386, 1.96], [-9.802, 1.386, 1.96], [-1.96, 2.772, 3.921], [-17.643, 2.772, 3.921], [-13.722, 2.772, 3.921], [-9.802, 2.772, 3.921], [-5.881, 2.772, 3.921], [-3.921, 4.158, 3.921], [0.0, 4.158, 3.921], [-15.682, 4.158, 3.921], [-11.762, 4.158, 3.921], [-7.841, 4.158, 3.921], [-0.004, -0.008, 5.906], [-15.706, 0.01, 5.893], [-11.773, 0.018, 5.854], [-7.823, -0.014, 5.881], [-3.917, -0.024, 5.93], [-1.957, 1.39, 5.919], [-17.656, 1.398, 5.887], [-13.741, 1.386, 5.856], [-9.793, 1.363, 5.846], [-5.87, 1.382, 5.904], [-13.76, 2.839, 7.755], [-9.827, 2.787, 7.76], [-11.777, 4.175, 7.799], [-7.85, 4.128, 7.828], [-3.939, 4.097, 7.904], [-19.576, 4.174, 7.9], [-17.625, 2.773, 7.858], [-15.706, 4.19, 7.88], [-1.934, 2.782, 7.904], [-5.895, 2.708, 7.923], [-13.827, 1.379, 9.6], [-11.85, 0.104, 9.699], [-9.84, 1.418, 9.706], [-7.885, 5.554, 9.757], [-17.538, 1.38, 9.796], [-1.94, 1.364, 9.845], [-19.498, 5.544, 9.89], [-3.844, 5.425, 9.91], [-5.889, 1.322, 9.913], [-15.661, 5.439, 9.951], [-10.076, 3.127, 11.382], [-12.02, 4.446, 11.714], [-13.776, 2.4, 11.775], [-8.078, 4.357, 11.804], [-18.693, 4.51, 11.943], [-17.368, 2.411, 11.967], [-6.794, 2.249, 12.006], [-3.01, 4.849, 12.1], [-2.905, 1.674, 12.19], [-15.519, 4.865, 12.694], [-0.428, 2.244, 13.318], [-5.449, 4.559, 13.372], [-10.499, 1.654, 13.47], [-15.399, 2.104, 13.821], [-10.282, 4.484, 13.828], [-0.732, 4.952, 13.982], [-17.819, 0.687, 13.986], [-7.836, 0.47, 13.972], [-12.873, 3.326, 14.025], [-5.372, 1.826, 14.056], [-3.0, 3.336, 14.169], [-13.026, 0.507, 14.882], [-7.887, 3.219, 15.015], [-17.712, 3.5, 15.059], [-3.057, 0.556, 15.232], [-16.11, 0.642, 16.386], [-14.546, 3.378, 16.398], [-11.246, 3.33, 16.425], [-9.527, 0.447, 16.42], [-19.36, 0.659, 16.462], [-1.32, 3.423, 16.477], [-6.334, 0.495, 16.466], [-4.705, 3.309, 16.484], [-7.98, 3.289, 18.005], [-3.038, 0.57, 18.116], [-17.729, 3.394, 18.052], [-12.854, 0.578, 17.991], [-5.531, 4.685, 18.838], [-0.562, 2.0, 18.869], [-15.284, 4.777, 18.854], [-10.423, 1.924, 18.829], [-5.532, 1.91, 18.918], [-0.564, 4.777, 18.957], [-15.287, 2.003, 18.954], [-10.421, 4.696, 18.946], [-7.976, 0.53, 19.751], [-3.049, 3.342, 19.572], [-17.723, 0.617, 19.786], [-12.851, 3.353, 19.825], [-6.368, 3.269, 21.273], [-1.414, 0.591, 21.343], [-16.112, 3.433, 21.375], [-11.247, 0.588, 21.382], [-4.715, 0.546, 21.295], [-19.368, 3.358, 21.348], [-14.445, 0.596, 21.392], [-9.594, 3.298, 21.358]]}, "structure_relaxed_in_r2scan": {"lattice_angstrom": [[0.0, 5.545, 0.0], [-19.603, 0.0, 0.0], [2.146, -0.094, 40.133]], "species": ["Sn", "Sn", "Sn", "Sn", "Ta", "Ta", "Ta", "Ta", "Ta", "Ta", "Ta", "Ta", "Sn", "Sn", "Sn", "Sn", "Sn", "Sn", "Sn", "Sn", "Sn", "Sn", "Sn", "Sn", "Si", "Ge", "Si", "Ge", "Ge", "Si", "Si", "Ge", "Ge", "Si", "Ge", "Si", "Ge", "Ge", "Si", "Si", "Ge", "Ge", "Si", "Si", "Si", "Si", "Si", "Ge", "Si", "Si", "Ge", "Ge", "Ge", "Ge", "Si", "Si", "Si", "Si", "Si", "Ge", "Ge", "Ge", "Ge", "Ge", "Si", "Si", "Si", "Si", "Si", "Ge", "Ge", "Ge", "Ge", "Ge", "Si", "Si", "Si", "Si", "Si", "Ge", "Ge", "Ge", "Ge", "Ge", "Si", "Si", "Si", "Si", "Si", "Ge", "Ge", "Ge", "Ge", "Ge", "Si", "Si", "Si", "Si", "Si", "Ge", "Ge", "Ge", "Ge", "Ge", "Si", "Si", "Si", "Si", "Si", "Ge", "Ge", "Ge", "Ge", "Ge", "Si", "Si", "Si", "Si", "Si", "Ge", "Ge", "Ge", "Ge", "Ge", "Si", "Si", "Ge", "Ge", "Ge", "Ge", "Si", "Ge", "Si", "Si", "Ge", "Si", "Ge", "Si", "Ge", "Ge", "Si", "Si", "Ge", "Si", "Si", "Ge", "Ge", "Ge", "Ge", "Si", "Si", "Si", "Ge", "Sn", "Sn", "Sn", "Sn", "Ta", "Ta", "Ta", "Ta", "Ta", "Ta", "Ta", "Ta", "Sn", "Sn", "Sn", "Sn", "Sn", "Sn", "Sn", "Sn", "Sn", "Sn", "Sn", "Sn", "Sn", "Sn", "Sn", "Sn", "Ta", "Ta", "Ta", "Ta", "Ta", "Ta", "Ta", "Ta", "Sn", "Sn", "Sn", "Sn", "Sn", "Sn", "Sn", "Sn", "Sn", "Sn", "Sn", "Sn"], "cartesian_positions_angstrom": [[-5.187, 3.4, -17.681], [-0.297, 0.729, -17.368], [-10.092, 0.579, -17.377], [-14.944, 3.486, -17.161], [-7.55, 4.676, -16.478], [-10.031, 3.372, -16.396], [-0.352, 3.47, -16.356], [-5.239, 0.64, -16.455], [-14.986, 0.695, -16.278], [-2.928, 2.142, -16.292], [-12.454, 1.988, -16.251], [-17.484, 4.945, -16.241], [-2.64, 4.955, -15.818], [-17.44, 2.2, -15.712], [-7.736, 1.852, -15.721], [-12.512, 4.73, -15.486], [-5.291, 3.632, -14.798], [-9.014, 4.974, -14.105], [-19.373, 5.077, -14.018], [-1.312, 1.877, -13.987], [-10.52, 1.803, -13.988], [-13.798, 1.756, -13.83], [-16.31, 0.1, -13.639], [-4.43, 0.946, -13.598], [-5.737, 2.8, -11.964], [-11.879, 4.483, -11.948], [-17.505, 2.416, -11.874], [-7.907, 4.054, -11.863], [-3.858, 4.333, -11.826], [-1.899, 2.897, -11.702], [-10.037, 2.9, -11.676], [-19.385, 3.985, -11.636], [-15.788, 4.055, -11.574], [-13.678, 2.946, -11.566], [-5.892, 1.43, -9.905], [-7.864, 5.555, -9.93], [-1.935, 1.376, -9.828], [-9.87, 1.373, -9.824], [-19.538, 5.527, -9.786], [-11.819, 5.552, -9.806], [-13.759, 1.389, -9.732], [-17.613, 1.364, -9.731], [-3.922, 5.588, -9.796], [-15.701, 5.516, -9.685], [-5.905, 2.784, -7.901], [-9.795, 2.777, -7.869], [-1.952, 2.763, -7.855], [-7.85, 4.195, -7.909], [-17.646, 2.792, -7.813], [-13.726, 2.767, -7.784], [-3.924, 4.15, -7.866], [-11.769, 4.148, -7.854], [-0.009, 4.161, -7.822], [-15.672, 4.138, -7.754], [-11.747, -0.008, -5.888], [-7.841, 0.001, -5.906], [-3.932, -0.006, -5.896], [-0.011, 0.005, -5.872], [-15.686, 0.017, -5.847], [-13.709, 1.368, -5.855], [-9.794, 1.396, -5.894], [-5.888, 1.399, -5.912], [-1.973, 1.385, -5.886], [-17.654, 1.386, -5.872], [-9.802, 2.772, -3.921], [-5.881, 2.772, -3.921], [-1.96, 2.772, -3.921], [-17.643, 2.772, -3.921], [-13.722, 2.772, -3.921], [-11.762, 4.158, -3.921], [-7.841, 4.158, -3.921], [-3.921, 4.158, -3.921], [0.0, 4.158, -3.921], [-15.682, 4.158, -3.921], [-7.841, 0.0, -1.96], [-3.921, 0.0, -1.96], [0.0, 0.0, -1.96], [-15.682, 0.0, -1.96], [-11.762, 0.0, -1.96], [-9.802, 1.386, -1.96], [-5.881, 1.386, -1.96], [-1.96, 1.386, -1.96], [-17.643, 1.386, -1.96], [-13.722, 1.386, -1.96], [-5.881, 2.772, 0.0], [-1.96, 2.772, 0.0], [-17.643, 2.772, 0.0], [-13.722, 2.772, 0.0], [-9.802, 2.772, 0.0], [-7.841, 4.158, 0.0], [-3.921, 4.158, 0.0], [0.0, 4.158, 0.0], [-15.682, 4.158, 0.0], [-11.762, 4.158, 0.0], [-3.921, 0.0, 1.96], [0.0, 0.0, 1.96], [-15.682, 0.0, 1.96], [-11.762, 0.0, 1.96], [-7.841, 0.0, 1.96], [-5.881, 1.386, 1.96], [-1.96, 1.386, 1.96], [-17.643, 1.386, 1.96], [-13.722, 1.386, 1.96], [-9.802, 1.386, 1.96], [-1.96, 2.772, 3.921], [-17.643, 2.772, 3.921], [-13.722, 2.772, 3.921], [-9.802, 2.772, 3.921], [-5.881, 2.772, 3.921], [-3.921, 4.158, 3.921], [0.0, 4.158, 3.921], [-15.682, 4.158, 3.921], [-11.762, 4.158, 3.921], [-7.841, 4.158, 3.921], [0.007, -0.006, 5.898], [-15.697, 0.022, 5.88], [-11.769, 0.017, 5.851], [-7.822, -0.014, 5.879], [-3.914, -0.019, 5.918], [-1.951, 1.386, 5.909], [-17.652, 1.402, 5.881], [-13.731, 1.39, 5.852], [-9.793, 1.36, 5.846], [-5.87, 1.381, 5.903], [-13.753, 2.856, 7.735], [-9.823, 2.783, 7.758], [-11.765, 4.177, 7.792], [-7.85, 4.121, 7.825], [-3.933, 4.104, 7.884], [-19.57, 4.177, 7.889], [-17.61, 2.786, 7.838], [-15.699, 4.199, 7.848], [-1.928, 2.786, 7.884], [-5.885, 2.715, 7.912], [-13.81, 1.388, 9.569], [-11.844, 0.106, 9.684], [-9.844, 1.429, 9.722], [-7.873, 5.566, 9.735], [-17.508, 1.395, 9.772], [-1.918, 1.367, 9.83], [-19.458, 5.552, 9.867], [-3.83, 5.418, 9.892], [-5.881, 1.335, 9.916], [-15.637, 5.439, 9.907], [-10.109, 3.252, 11.289], [-12.076, 4.529, 11.742], [-13.718, 2.242, 11.824], [-8.085, 4.373, 11.786], [-18.647, 4.519, 11.905], [-17.316, 2.393, 11.94], [-6.886, 2.21, 12.0], [-2.968, 4.827, 12.061], [-2.924, 1.698, 12.125], [-15.483, 4.88, 12.635], [-0.394, 2.23, 13.264], [-5.482, 4.536, 13.366], [-10.538, 1.629, 13.343], [-15.435, 2.108, 13.799], [-10.273, 4.47, 13.763], [-0.715, 4.902, 13.933], [-17.819, 0.665, 13.957], [-7.857, 0.464, 13.957], [-12.892, 3.341, 13.98], [-5.398, 1.823, 14.015], [-3.008, 3.323, 14.125], [-13.044, 0.531, 14.83], [-7.908, 3.206, 14.995], [-17.751, 3.49, 15.023], [-3.05, 0.547, 15.139], [-16.077, 0.619, 16.381], [-14.556, 3.39, 16.384], [-11.249, 3.322, 16.405], [-9.527, 0.461, 16.423], [-19.359, 0.624, 16.46], [-1.328, 3.409, 16.458], [-6.354, 0.487, 16.462], [-4.722, 3.269, 16.464], [-7.986, 3.287, 17.93], [-3.056, 0.566, 18.011], [-17.751, 3.404, 17.96], [-12.854, 0.562, 17.996], [-5.53, 4.663, 18.833], [-0.58, 2.002, 18.858], [-15.3, 4.765, 18.867], [-10.427, 1.934, 18.847], [-5.534, 1.89, 18.882], [-0.582, 4.779, 18.906], [-15.306, 1.99, 18.901], [-10.417, 4.704, 18.902], [-7.966, 0.531, 19.79], [-3.059, 3.338, 19.605], [-17.744, 0.61, 19.803], [-12.86, 3.345, 19.792], [-6.364, 3.284, 21.242], [-1.384, 0.598, 21.311], [-16.1, 3.393, 21.337], [-11.221, 0.56, 21.372], [-4.723, 0.523, 21.255], [-19.392, 3.359, 21.318], [-14.487, 0.608, 21.37], [-9.63, 3.315, 21.347]]}}, {"contact_face": "(010)", "contact_strains_percent": [4.0, -4.4], "area_angstrom2": 108.7, "formula": "Ge66Si63Sn49Ta23", "electron_barrier_eV": 0.56, "hole_barrier_eV": 0.48, "interface_energy_J_per_m2": 0.89, "k_mesh": [4, 2, 1], "largest_force_eV_per_angstrom": 0.104, "relaxation_settled": true, "thickest_mixed_layer_angstrom": 0.0, "contact_atoms": 72, "contact_atoms_over_3.6_angstrom_from_the_semiconductors": 46, "structure_from_the_learned_potential": {"lattice_angstrom": [[-7.841, 5.545, 0.0], [-3.921, -11.089, 0.0], [-0.847, 5.66, 40.322]], "species": ["Sn", "Sn", "Sn", "Sn", "Sn", "Ta", "Ta", "Ta", "Sn", "Sn", "Sn", "Sn", "Si", "Ge", "Ge", "Si", "Ge", "Si", "Ge", "Si", "Ge", "Ge", "Si", "Si", "Ge", "Ge", "Ge", "Si", "Si", "Ge", "Si", "Si", "Si", "Ge", "Ge", "Si", "Si", "Si", "Ge", "Ge", "Ge", "Si", "Si", "Si", "Si", "Si", "Ge", "Ge", "Ge", "Ge", "Ge", "Si", "Si", "Si", "Si", "Si", "Ge", "Ge", "Ge", "Ge", "Ge", "Si", "Si", "Si", "Si", "Si", "Ge", "Ge", "Ge", "Ge", "Ge", "Si", "Si", "Si", "Si", "Si", "Ge", "Ge", "Ge", "Ge", "Ge", "Si", "Si", "Si", "Si", "Si", "Ge", "Ge", "Ge", "Ge", "Ge", "Si", "Si", "Si", "Si", "Si", "Ge", "Ge", "Ge", "Ge", "Ge", "Si", "Si", "Si", "Si", "Si", "Ge", "Ge", "Ge", "Ge", "Ge", "Ge", "Ge", "Si", "Ge", "Si", "Si", "Si", "Ge", "Ge", "Si", "Ge", "Si", "Si", "Si", "Ge", "Ge", "Ge", "Si", "Si", "Ge", "Ge", "Ge", "Ge", "Si", "Ge", "Si", "Si", "Ge", "Ge", "Si", "Sn", "Sn", "Ta", "Ta", "Ta", "Ta", "Sn", "Sn", "Sn", "Sn", "Sn", "Sn", "Sn", "Sn", "Ta", "Ta", "Ta", "Ta", "Sn", "Sn", "Sn", "Sn", "Sn", "Sn", "Sn", "Sn", "Sn", "Sn", "Sn", "Sn", "Ta", "Ta", "Ta", "Ta", "Sn", "Sn", "Sn", "Sn", "Ta", "Ta", "Ta", "Ta", "Sn", "Sn", "Sn", "Sn", "Sn", "Sn", "Sn", "Sn", "Sn", "Sn", "Sn", "Sn", "Ta", "Ta", "Ta", "Ta", "Sn", "Sn"], "cartesian_positions_angstrom": [[-3.009, -2.133, -14.959], [-4.914, -7.602, -14.932], [-7.535, -5.151, -14.141], [-5.107, 0.216, -14.041], [-10.444, -4.571, -14.105], [-5.712, -2.656, -13.989], [-7.596, -8.393, -13.908], [-8.164, 3.909, -13.94], [-8.9, 1.013, -13.891], [-4.023, -4.99, -13.524], [-1.967, 0.576, -13.521], [-7.841, -1.391, -12.346], [-5.885, 2.816, -12.217], [-10.001, -2.92, -11.976], [-3.928, -1.479, -11.841], [-1.84, -2.718, -11.859], [-7.881, -6.733, -11.826], [-5.983, -8.278, -11.752], [-4.024, -6.924, -11.646], [-5.65, -3.175, -11.624], [-7.73, 4.34, -11.522], [-5.904, 1.468, -10.066], [-7.769, -0.05, -10.0], [-4.0, -0.006, -9.907], [-1.866, -4.173, -9.89], [-2.034, 1.39, -9.803], [-9.787, -4.07, -9.8], [-7.892, -5.553, -9.769], [-3.844, -5.57, -9.709], [-5.865, -4.294, -9.601], [-3.908, -10.959, -9.627], [-5.905, 2.725, -7.953], [-1.95, -2.777, -7.908], [-7.809, -1.329, -7.915], [-3.922, -1.376, -7.904], [-5.891, -8.323, -7.835], [-9.75, -2.738, -7.824], [-5.883, -2.748, -7.791], [-7.876, -6.977, -7.84], [-3.895, -6.959, -7.777], [-7.834, 4.15, -7.796], [-3.923, -0.011, -5.906], [-7.847, -5.56, -5.888], [0.009, 0.008, -5.86], [-3.915, -5.532, -5.86], [-7.836, 0.012, -5.906], [-5.886, -4.166, -5.861], [-5.876, 1.393, -5.924], [-1.957, -4.141, -5.908], [-1.964, 1.378, -5.876], [-9.781, -4.155, -5.881], [-5.881, -8.317, -3.921], [-5.881, -2.772, -3.921], [-9.802, -2.772, -3.921], [-1.96, -2.772, -3.921], [-5.881, 2.772, -3.921], [-3.921, -1.386, -3.921], [-7.841, -6.931, -3.921], [-7.841, 4.158, -3.921], [-3.921, -6.931, -3.921], [-7.841, -1.386, -3.921], [-3.921, -5.545, -1.96], [-3.921, 0.0, -1.96], [-7.841, 0.0, -1.96], [-11.762, -5.545, -1.96], [-7.841, -5.545, -1.96], [-1.96, 1.386, -1.96], [-5.881, -4.158, -1.96], [-9.802, -4.158, -1.96], [-1.96, -4.158, -1.96], [-5.881, 1.386, -1.96], [-1.96, -2.772, 0.0], [-5.881, -8.317, 0.0], [-5.881, 2.772, 0.0], [-9.802, -2.772, 0.0], [-5.881, -2.772, 0.0], [-3.921, -6.931, 0.0], [-3.921, -1.386, 0.0], [-7.841, -1.386, 0.0], [-7.841, 4.158, 0.0], [-7.841, -6.931, 0.0], [-11.762, -5.545, 1.96], [-3.921, -5.545, 1.96], [-7.841, -5.545, 1.96], [-7.841, 0.0, 1.96], [-3.921, 0.0, 1.96], [-1.96, -4.158, 1.96], [-1.96, 1.386, 1.96], [-5.881, 1.386, 1.96], [-9.802, -4.158, 1.96], [-5.881, -4.158, 1.96], [-9.802, -2.772, 3.921], [-1.96, -2.772, 3.921], [-5.881, -2.772, 3.921], [-5.881, 2.772, 3.921], [-5.881, -8.317, 3.921], [-7.841, 4.158, 3.921], [-3.921, -6.931, 3.921], [-7.841, -6.931, 3.921], [-7.841, -1.386, 3.921], [-3.921, -1.386, 3.921], [-7.833, 0.009, 5.855], [-0.002, 0.007, 5.865], [-3.934, -0.017, 5.886], [-7.842, -5.537, 5.914], [-3.928, -5.56, 5.917], [-9.807, -4.144, 5.904], [-1.967, -4.174, 5.87], [-5.883, -4.157, 5.926], [-5.865, 1.394, 5.882], [-1.97, 1.376, 5.851], [-7.837, -1.406, 7.777], [-3.966, -1.454, 7.822], [-5.888, -8.297, 7.774], [-7.839, 4.141, 7.799], [-5.841, 2.829, 7.816], [-1.979, -2.793, 7.829], [-9.806, -2.768, 7.892], [-3.937, -6.911, 7.929], [-7.811, -6.868, 7.933], [-5.918, -2.84, 7.964], [-1.938, 1.248, 9.577], [-7.866, 0.104, 9.612], [-3.94, -0.029, 9.74], [-11.676, -5.56, 9.741], [-5.87, 1.409, 9.736], [-2.05, -4.16, 9.798], [-9.722, -4.163, 9.856], [-4.021, -5.561, 9.966], [-7.808, -5.594, 10.033], [-5.923, -4.08, 10.097], [-5.925, -8.46, 11.503], [-7.726, -1.202, 11.514], [-7.83, 4.117, 11.654], [-1.984, -2.739, 11.732], [-3.887, -1.192, 11.788], [-5.953, 2.589, 11.815], [-4.008, -6.915, 11.908], [-9.806, -2.744, 11.917], [-7.911, -7.002, 12.075], [-5.849, -2.703, 12.235], [-3.759, -10.247, 13.42], [-1.97, -4.95, 13.491], [-3.608, -2.776, 13.884], [-8.066, -1.532, 13.951], [-6.091, 4.19, 13.923], [-5.547, -8.153, 13.958], [-5.261, -5.2, 13.99], [-6.306, 1.008, 14.02], [-8.317, -4.494, 14.072], [-3.405, 0.451, 14.046], [-0.933, -2.042, 14.847], [-2.88, -7.612, 14.987], [-5.813, -2.045, 15.686], [-7.788, -7.615, 15.708], [-3.191, -1.354, 16.393], [-6.506, 2.785, 16.406], [-5.144, -6.874, 16.494], [-8.452, -2.769, 16.5], [-5.312, -9.894, 16.483], [-3.361, -4.355, 16.49], [-8.285, 0.24, 16.492], [-10.26, -5.294, 16.5], [-6.809, -4.832, 17.24], [-4.846, 0.718, 17.23], [-2.88, -7.597, 18.17], [-0.932, -2.069, 18.095], [-6.315, -8.039, 18.922], [-4.36, -2.486, 18.903], [-7.287, -1.613, 18.944], [-9.269, -7.171, 18.911], [-4.572, -5.522, 18.926], [-2.611, 0.008, 18.893], [-9.038, -4.13, 18.928], [-7.077, 1.423, 18.915], [-3.862, -10.384, 19.644], [-1.904, -4.824, 19.671], [-6.801, -4.842, 20.632], [-4.834, 0.703, 20.629], [-9.465, -5.536, 21.362], [-7.507, 0.023, 21.365], [-2.168, 1.418, 21.342], [-4.15, -4.121, 21.379], [-4.35, -7.168, 21.38], [-2.384, -1.638, 21.315], [-9.263, -2.489, 21.382], [-7.303, 3.044, 21.383], [-7.781, -7.624, 22.152], [-5.858, -2.062, 22.166], [-3.849, -10.373, 23.042], [-1.916, -4.848, 23.014], [-3.363, 0.174, 23.722], [-5.37, -5.362, 23.782], [-8.205, -4.34, 23.768], [-6.309, 1.197, 23.823], [-5.537, -8.383, 23.859], [-3.572, -2.765, 23.806], [-6.118, 4.218, 23.806], [-8.115, -1.352, 23.879], [-0.983, -2.014, 24.585], [-2.882, -7.603, 24.65]]}, "structure_relaxed_in_r2scan": {"lattice_angstrom": [[-7.841, 5.545, 0.0], [-3.921, -11.089, 0.0], [-0.895, 5.673, 40.348]], "species": ["Sn", "Sn", "Sn", "Sn", "Sn", "Ta", "Ta", "Ta", "Sn", "Sn", "Sn", "Sn", "Si", "Ge", "Ge", "Si", "Ge", "Si", "Ge", "Si", "Ge", "Ge", "Si", "Si", "Ge", "Ge", "Ge", "Si", "Si", "Ge", "Si", "Si", "Si", "Ge", "Ge", "Si", "Si", "Si", "Ge", "Ge", "Ge", "Si", "Si", "Si", "Si", "Si", "Ge", "Ge", "Ge", "Ge", "Ge", "Si", "Si", "Si", "Si", "Si", "Ge", "Ge", "Ge", "Ge", "Ge", "Si", "Si", "Si", "Si", "Si", "Ge", "Ge", "Ge", "Ge", "Ge", "Si", "Si", "Si", "Si", "Si", "Ge", "Ge", "Ge", "Ge", "Ge", "Si", "Si", "Si", "Si", "Si", "Ge", "Ge", "Ge", "Ge", "Ge", "Si", "Si", "Si", "Si", "Si", "Ge", "Ge", "Ge", "Ge", "Ge", "Si", "Si", "Si", "Si", "Si", "Ge", "Ge", "Ge", "Ge", "Ge", "Ge", "Ge", "Si", "Ge", "Si", "Si", "Si", "Ge", "Ge", "Si", "Ge", "Si", "Si", "Si", "Ge", "Ge", "Ge", "Si", "Si", "Ge", "Ge", "Ge", "Ge", "Si", "Ge", "Si", "Si", "Ge", "Ge", "Si", "Sn", "Sn", "Ta", "Ta", "Ta", "Ta", "Sn", "Sn", "Sn", "Sn", "Sn", "Sn", "Sn", "Sn", "Ta", "Ta", "Ta", "Ta", "Sn", "Sn", "Sn", "Sn", "Sn", "Sn", "Sn", "Sn", "Sn", "Sn", "Sn", "Sn", "Ta", "Ta", "Ta", "Ta", "Sn", "Sn", "Sn", "Sn", "Ta", "Ta", "Ta", "Ta", "Sn", "Sn", "Sn", "Sn", "Sn", "Sn", "Sn", "Sn", "Sn", "Sn", "Sn", "Sn", "Ta", "Ta", "Ta", "Ta", "Sn", "Sn"], "cartesian_positions_angstrom": [[-2.99, -2.135, -14.916], [-4.896, -7.697, -14.953], [-7.483, -5.216, -14.096], [-5.092, 0.22, -14.049], [-10.347, -4.559, -14.106], [-5.697, -2.632, -13.957], [-7.564, -8.399, -13.936], [-8.141, 3.886, -13.907], [-8.882, 1.007, -13.886], [-4.039, -4.979, -13.469], [-1.87, 0.637, -13.514], [-7.849, -1.367, -12.338], [-5.926, 2.818, -12.193], [-10.019, -2.9, -11.976], [-3.946, -1.525, -11.801], [-1.847, -2.713, -11.863], [-7.924, -6.784, -11.795], [-6.008, -8.298, -11.719], [-4.056, -6.918, -11.631], [-5.615, -3.213, -11.595], [-7.727, 4.384, -11.505], [-5.926, 1.478, -10.055], [-7.785, -0.056, -9.979], [-4.015, 0.0, -9.909], [-1.874, -4.162, -9.891], [-2.05, 1.401, -9.776], [-9.798, -4.065, -9.803], [-7.904, -5.554, -9.753], [-3.851, -5.567, -9.696], [-5.881, -4.31, -9.579], [-3.933, -10.946, -9.598], [-5.911, 2.73, -7.937], [-1.958, -2.773, -7.901], [-7.818, -1.339, -7.902], [-3.928, -1.37, -7.907], [-5.902, -8.311, -7.815], [-9.757, -2.744, -7.816], [-5.886, -2.746, -7.786], [-7.889, -6.969, -7.826], [-3.898, -6.96, -7.77], [-7.842, 4.149, -7.784], [-3.926, -0.013, -5.905], [-7.852, -5.552, -5.881], [0.004, 0.01, -5.856], [-3.916, -5.535, -5.856], [-7.841, 0.008, -5.903], [-5.888, -4.166, -5.86], [-5.884, 1.388, -5.918], [-1.962, -4.141, -5.906], [-1.971, 1.38, -5.871], [-9.79, -4.155, -5.876], [-5.881, -8.317, -3.921], [-5.881, -2.772, -3.921], [-9.802, -2.772, -3.921], [-1.96, -2.772, -3.921], [-5.881, 2.772, -3.921], [-3.921, -1.386, -3.921], [-7.841, -6.931, -3.921], [-7.841, 4.158, -3.921], [-3.921, -6.931, -3.921], [-7.841, -1.386, -3.921], [-3.921, -5.545, -1.96], [-3.921, 0.0, -1.96], [-7.841, 0.0, -1.96], [-11.762, -5.545, -1.96], [-7.841, -5.545, -1.96], [-1.96, 1.386, -1.96], [-5.881, -4.158, -1.96], [-9.802, -4.158, -1.96], [-1.96, -4.158, -1.96], [-5.881, 1.386, -1.96], [-1.96, -2.772, 0.0], [-5.881, -8.317, 0.0], [-5.881, 2.772, 0.0], [-9.802, -2.772, 0.0], [-5.881, -2.772, 0.0], [-3.921, -6.931, 0.0], [-3.921, -1.386, 0.0], [-7.841, -1.386, 0.0], [-7.841, 4.158, 0.0], [-7.841, -6.931, 0.0], [-11.762, -5.545, 1.96], [-3.921, -5.545, 1.96], [-7.841, -5.545, 1.96], [-7.841, 0.0, 1.96], [-3.921, 0.0, 1.96], [-1.96, -4.158, 1.96], [-1.96, 1.386, 1.96], [-5.881, 1.386, 1.96], [-9.802, -4.158, 1.96], [-5.881, -4.158, 1.96], [-9.802, -2.772, 3.921], [-1.96, -2.772, 3.921], [-5.881, -2.772, 3.921], [-5.881, 2.772, 3.921], [-5.881, -8.317, 3.921], [-7.841, 4.158, 3.921], [-3.921, -6.931, 3.921], [-7.841, -6.931, 3.921], [-7.841, -1.386, 3.921], [-3.921, -1.386, 3.921], [-7.829, 0.007, 5.854], [0.008, 0.007, 5.858], [-3.929, -0.012, 5.879], [-7.835, -5.538, 5.91], [-3.918, -5.561, 5.914], [-9.799, -4.145, 5.901], [-1.962, -4.17, 5.864], [-5.877, -4.16, 5.918], [-5.863, 1.391, 5.878], [-1.964, 1.374, 5.845], [-7.827, -1.409, 7.774], [-3.96, -1.451, 7.808], [-5.872, -8.296, 7.76], [-7.824, 4.142, 7.784], [-5.827, 2.828, 7.805], [-1.97, -2.781, 7.807], [-9.79, -2.773, 7.89], [-3.92, -6.915, 7.924], [-7.799, -6.874, 7.923], [-5.907, -2.839, 7.95], [-1.915, 1.232, 9.541], [-7.865, 0.132, 9.584], [-3.927, -0.025, 9.717], [-11.65, -5.56, 9.719], [-5.858, 1.411, 9.723], [-2.053, -4.15, 9.769], [-9.692, -4.158, 9.874], [-4.01, -5.573, 9.962], [-7.786, -5.617, 10.029], [-5.915, -4.084, 10.089], [-5.91, -8.482, 11.452], [-7.65, -1.149, 11.483], [-7.816, 4.131, 11.623], [-1.979, -2.742, 11.689], [-3.898, -1.212, 11.759], [-5.906, 2.636, 11.772], [-3.988, -6.978, 11.881], [-9.726, -2.666, 11.878], [-7.864, -6.981, 12.109], [-5.863, -2.698, 12.198], [-3.899, -10.333, 13.441], [-1.886, -4.867, 13.46], [-3.588, -2.752, 13.896], [-8.072, -1.557, 13.906], [-6.142, 4.181, 13.942], [-5.564, -8.11, 13.896], [-5.129, -5.208, 14.013], [-6.278, 1.057, 14.009], [-8.485, -4.465, 14.069], [-3.422, 0.41, 14.042], [-0.949, -2.051, 14.83], [-2.898, -7.599, 14.94], [-5.836, -2.052, 15.669], [-7.798, -7.59, 15.683], [-3.211, -1.38, 16.395], [-6.511, 2.801, 16.401], [-5.162, -6.896, 16.462], [-8.466, -2.744, 16.471], [-5.312, -9.904, 16.496], [-3.336, -4.358, 16.559], [-8.33, 0.253, 16.481], [-10.3, -5.294, 16.57], [-6.811, -4.815, 17.228], [-4.854, 0.714, 17.234], [-2.902, -7.594, 18.174], [-0.933, -2.064, 18.105], [-6.355, -8.055, 18.922], [-4.382, -2.496, 18.919], [-7.285, -1.606, 18.946], [-9.243, -7.17, 18.898], [-4.605, -5.525, 18.935], [-2.619, 0.012, 18.909], [-9.037, -4.126, 18.936], [-7.081, 1.405, 18.923], [-3.869, -10.377, 19.647], [-1.919, -4.824, 19.671], [-6.82, -4.842, 20.657], [-4.837, 0.707, 20.677], [-9.49, -5.537, 21.376], [-7.511, 0.02, 21.391], [-2.158, 1.41, 21.368], [-4.157, -4.123, 21.402], [-4.345, -7.164, 21.413], [-2.338, -1.63, 21.352], [-9.307, -2.508, 21.426], [-7.326, 3.029, 21.393], [-7.774, -7.612, 22.176], [-5.866, -2.059, 22.196], [-3.861, -10.385, 23.102], [-1.923, -4.832, 23.037], [-3.375, 0.171, 23.724], [-5.398, -5.356, 23.812], [-8.239, -4.348, 23.746], [-6.287, 1.188, 23.87], [-5.561, -8.365, 23.916], [-3.571, -2.747, 23.833], [-6.119, 4.189, 23.852], [-8.142, -1.359, 23.915], [-0.991, -2.023, 24.62], [-2.921, -7.601, 24.688]]}}, {"contact_face": "(010)", "contact_strains_percent": [1.8, -2.3], "area_angstrom2": 108.7, "formula": "Ge65Si65Sn44Ta20", "electron_barrier_eV": 0.72, "hole_barrier_eV": 0.31, "interface_energy_J_per_m2": 1.24, "k_mesh": [6, 2, 1], "largest_force_eV_per_angstrom": 0.065, "relaxation_settled": true, "thickest_mixed_layer_angstrom": 0.0, "contact_atoms": 64, "contact_atoms_over_3.6_angstrom_from_the_semiconductors": 40, "structure_from_the_learned_potential": {"lattice_angstrom": [[0.0, 5.545, 0.0], [-19.603, 0.0, 0.0], [1.507, 0.11, 38.792]], "species": ["Sn", "Sn", "Sn", "Sn", "Sn", "Sn", "Sn", "Ta", "Ta", "Sn", "Sn", "Ta", "Ta", "Sn", "Sn", "Sn", "Si", "Si", "Ge", "Ge", "Si", "Si", "Ge", "Si", "Ge", "Ge", "Ge", "Si", "Ge", "Ge", "Ge", "Si", "Si", "Si", "Si", "Ge", "Si", "Si", "Si", "Ge", "Ge", "Si", "Si", "Ge", "Ge", "Ge", "Si", "Si", "Si", "Si", "Si", "Ge", "Ge", "Ge", "Ge", "Ge", "Si", "Si", "Si", "Si", "Si", "Ge", "Ge", "Ge", "Ge", "Ge", "Si", "Si", "Si", "Si", "Si", "Ge", "Ge", "Ge", "Ge", "Ge", "Si", "Si", "Si", "Si", "Si", "Ge", "Ge", "Ge", "Ge", "Ge", "Si", "Si", "Si", "Si", "Si", "Ge", "Ge", "Ge", "Ge", "Ge", "Si", "Si", "Si", "Si", "Si", "Ge", "Ge", "Ge", "Ge", "Ge", "Si", "Si", "Si", "Si", "Si", "Ge", "Ge", "Ge", "Ge", "Ge", "Ge", "Ge", "Ge", "Si", "Si", "Ge", "Ge", "Si", "Si", "Si", "Ge", "Si", "Si", "Si", "Si", "Ge", "Ge", "Ge", "Si", "Ge", "Ge", "Ge", "Si", "Ge", "Si", "Si", "Ge", "Ge", "Si", "Si", "Sn", "Sn", "Sn", "Ta", "Ta", "Sn", "Sn", "Ta", "Ta", "Sn", "Sn", "Sn", "Sn", "Sn", "Sn", "Ta", "Ta", "Ta", "Ta", "Sn", "Sn", "Sn", "Sn", "Sn", "Sn", "Sn", "Sn", "Sn", "Ta", "Ta", "Ta", "Ta", "Sn", "Sn", "Sn", "Sn", "Sn", "Sn", "Sn", "Sn", "Ta", "Ta", "Ta", "Ta", "Sn", "Sn", "Sn", "Sn"], "cartesian_positions_angstrom": [[-11.791, 4.048, -18.542], [-0.768, 1.033, -16.017], [-10.549, 3.703, -15.57], [-15.434, 2.486, -15.219], [-5.645, 4.941, -15.219], [-2.566, 3.475, -14.586], [-18.335, 3.979, -14.454], [-17.805, 1.193, -14.344], [-13.136, 3.729, -14.135], [-9.05, 0.928, -14.149], [-12.125, 0.888, -14.139], [-7.987, 3.612, -14.173], [-3.187, 0.752, -14.113], [-5.658, 2.048, -13.832], [-15.429, 5.379, -13.648], [-0.576, 0.466, -13.034], [-9.631, 2.914, -11.996], [-17.699, 2.435, -11.996], [-3.822, 4.544, -11.918], [-11.728, 4.112, -11.908], [-13.719, 2.549, -11.875], [-2.261, 2.546, -11.84], [-7.83, 4.567, -11.764], [-5.847, 3.234, -11.6], [-15.726, 3.831, -11.54], [-0.141, 3.78, -11.6], [-9.793, 1.526, -9.957], [-11.679, 5.514, -9.944], [-13.68, 1.254, -9.872], [-17.676, 1.242, -9.86], [-5.826, 1.563, -9.815], [-3.929, 5.612, -9.773], [-15.684, 5.438, -9.776], [-7.82, 0.226, -9.766], [-0.068, 5.413, -9.78], [-1.975, 1.375, -9.727], [-13.69, 2.728, -7.921], [-17.65, 2.687, -7.895], [-9.798, 2.818, -7.916], [-11.751, 4.185, -7.913], [-7.844, 4.236, -7.873], [-5.887, 2.841, -7.808], [-1.965, 2.786, -7.807], [-3.923, 4.194, -7.829], [-15.677, 4.08, -7.821], [-19.586, 4.116, -7.781], [-11.756, -0.005, -5.91], [-7.859, 0.024, -5.879], [-3.926, 0.017, -5.868], [0.01, -0.002, -5.864], [-15.668, -0.025, -5.889], [-13.707, 1.385, -5.908], [-9.809, 1.419, -5.923], [-5.892, 1.402, -5.88], [-1.959, 1.382, -5.867], [-17.627, 1.368, -5.885], [-9.802, 2.772, -3.921], [-5.881, 2.772, -3.921], [-1.96, 2.772, -3.921], [-17.643, 2.772, -3.921], [-13.722, 2.772, -3.921], [-11.762, 4.158, -3.921], [-7.841, 4.158, -3.921], [-3.921, 4.158, -3.921], [0.0, 4.158, -3.921], [-15.682, 4.158, -3.921], [-7.841, 0.0, -1.96], [-3.921, 0.0, -1.96], [0.0, 0.0, -1.96], [-15.682, 0.0, -1.96], [-11.762, 0.0, -1.96], [-9.802, 1.386, -1.96], [-5.881, 1.386, -1.96], [-1.96, 1.386, -1.96], [-17.643, 1.386, -1.96], [-13.722, 1.386, -1.96], [-5.881, 2.772, 0.0], [-1.96, 2.772, 0.0], [-17.643, 2.772, 0.0], [-13.722, 2.772, 0.0], [-9.802, 2.772, 0.0], [-7.841, 4.158, 0.0], [-3.921, 4.158, 0.0], [0.0, 4.158, 0.0], [-15.682, 4.158, 0.0], [-11.762, 4.158, 0.0], [-3.921, 0.0, 1.96], [0.0, 0.0, 1.96], [-15.682, 0.0, 1.96], [-11.762, 0.0, 1.96], [-7.841, 0.0, 1.96], [-5.881, 1.386, 1.96], [-1.96, 1.386, 1.96], [-17.643, 1.386, 1.96], [-13.722, 1.386, 1.96], [-9.802, 1.386, 1.96], [-1.96, 2.772, 3.921], [-17.643, 2.772, 3.921], [-13.722, 2.772, 3.921], [-9.802, 2.772, 3.921], [-5.881, 2.772, 3.921], [-3.921, 4.158, 3.921], [0.0, 4.158, 3.921], [-15.682, 4.158, 3.921], [-11.762, 4.158, 3.921], [-7.841, 4.158, 3.921], [-0.026, -0.003, 5.874], [-15.697, 0.011, 5.874], [-11.752, 0.025, 5.852], [-7.826, -0.007, 5.909], [-3.918, -0.029, 5.912], [-1.976, 1.39, 5.916], [-17.66, 1.382, 5.876], [-13.725, 1.388, 5.862], [-9.784, 1.396, 5.888], [-5.869, 1.383, 5.911], [-0.03, 4.136, 7.815], [-3.91, 4.118, 7.888], [-15.702, 4.174, 7.83], [-17.665, 2.785, 7.822], [-13.732, 2.818, 7.781], [-11.762, 4.207, 7.806], [-7.818, 4.161, 7.898], [-9.79, 2.807, 7.841], [-1.963, 2.695, 7.961], [-5.875, 2.732, 7.923], [-17.651, 1.408, 9.773], [-19.562, 5.452, 9.812], [-11.785, 0.154, 9.702], [-3.893, 5.445, 9.893], [-15.731, 5.593, 9.771], [-13.81, 1.485, 9.753], [-1.926, 1.295, 9.986], [-5.875, 1.276, 9.884], [-7.856, 5.502, 9.913], [-9.772, 1.431, 9.802], [-19.505, 3.888, 11.666], [-3.894, 3.86, 11.719], [-13.91, 3.135, 11.511], [-11.784, 4.183, 11.518], [-17.428, 2.617, 11.876], [-5.962, 2.633, 11.864], [-7.821, 4.22, 11.959], [-15.82, 4.577, 11.95], [-1.88, 2.491, 12.168], [-9.792, 2.844, 11.75], [-18.981, 0.526, 13.153], [-3.818, 5.396, 13.848], [-14.092, 2.162, 13.824], [-11.634, 3.257, 14.942], [-16.427, 0.768, 14.334], [-6.666, 1.111, 14.26], [-11.954, 0.311, 13.504], [-6.153, 3.924, 14.178], [-1.651, 1.315, 14.587], [-1.032, 4.068, 14.742], [-17.132, 3.549, 14.714], [-13.94, 4.863, 15.609], [-3.982, 2.635, 15.508], [-8.684, 4.116, 15.394], [-18.782, 1.08, 16.265], [-10.969, 5.654, 16.162], [-1.57, 2.517, 17.13], [-16.392, 5.156, 17.038], [-6.496, 2.565, 16.9], [-2.535, 5.335, 17.158], [-12.934, 1.927, 17.122], [-5.533, 5.304, 16.983], [-15.734, 2.349, 17.126], [-18.813, 3.889, 17.917], [-9.454, 1.587, 14.026], [-13.828, 5.168, 18.967], [-4.114, 2.5, 18.709], [-8.753, 6.351, 17.71], [-1.702, 3.875, 19.553], [-11.421, 1.187, 19.551], [-16.342, 3.864, 19.544], [-6.521, 1.086, 19.487], [-10.4, 3.177, 17.62], [-0.749, 1.102, 19.571], [-7.344, 3.851, 19.468], [-17.294, 1.069, 19.543], [-13.869, 2.498, 20.426], [-4.154, 5.226, 20.356], [-18.832, 3.891, 21.184], [-8.95, 1.195, 21.295], [-11.425, 2.46, 22.122], [-1.661, 5.23, 22.01], [-16.421, 2.522, 21.958], [-6.664, 5.161, 22.036], [-2.675, 2.385, 21.9], [-12.429, 5.283, 22.13], [-5.729, 2.404, 22.013], [-15.439, 5.333, 21.894]]}, "structure_relaxed_in_r2scan": {"lattice_angstrom": [[0.0, 5.545, 0.0], [-19.603, 0.0, 0.0], [1.629, 0.012, 38.73]], "species": ["Sn", "Sn", "Sn", "Sn", "Sn", "Sn", "Sn", "Ta", "Ta", "Sn", "Sn", "Ta", "Ta", "Sn", "Sn", "Sn", "Si", "Si", "Ge", "Ge", "Si", "Si", "Ge", "Si", "Ge", "Ge", "Ge", "Si", "Ge", "Ge", "Ge", "Si", "Si", "Si", "Si", "Ge", "Si", "Si", "Si", "Ge", "Ge", "Si", "Si", "Ge", "Ge", "Ge", "Si", "Si", "Si", "Si", "Si", "Ge", "Ge", "Ge", "Ge", "Ge", "Si", "Si", "Si", "Si", "Si", "Ge", "Ge", "Ge", "Ge", "Ge", "Si", "Si", "Si", "Si", "Si", "Ge", "Ge", "Ge", "Ge", "Ge", "Si", "Si", "Si", "Si", "Si", "Ge", "Ge", "Ge", "Ge", "Ge", "Si", "Si", "Si", "Si", "Si", "Ge", "Ge", "Ge", "Ge", "Ge", "Si", "Si", "Si", "Si", "Si", "Ge", "Ge", "Ge", "Ge", "Ge", "Si", "Si", "Si", "Si", "Si", "Ge", "Ge", "Ge", "Ge", "Ge", "Ge", "Ge", "Ge", "Si", "Si", "Ge", "Ge", "Si", "Si", "Si", "Ge", "Si", "Si", "Si", "Si", "Ge", "Ge", "Ge", "Si", "Ge", "Ge", "Ge", "Si", "Ge", "Si", "Si", "Ge", "Ge", "Si", "Si", "Sn", "Sn", "Sn", "Ta", "Ta", "Sn", "Sn", "Ta", "Ta", "Sn", "Sn", "Sn", "Sn", "Sn", "Sn", "Ta", "Ta", "Ta", "Ta", "Sn", "Sn", "Sn", "Sn", "Sn", "Sn", "Sn", "Sn", "Sn", "Ta", "Ta", "Ta", "Ta", "Sn", "Sn", "Sn", "Sn", "Sn", "Sn", "Sn", "Sn", "Ta", "Ta", "Ta", "Ta", "Sn", "Sn", "Sn", "Sn"], "cartesian_positions_angstrom": [[-11.902, 4.044, -18.64], [-0.794, 1.099, -16.007], [-10.597, 3.77, -15.617], [-15.478, 2.543, -15.214], [-5.673, 5.044, -15.15], [-2.514, 3.55, -14.641], [-18.391, 4.006, -14.492], [-17.828, 1.174, -14.319], [-13.172, 3.791, -14.124], [-9.248, 1.076, -14.025], [-12.224, 0.922, -14.243], [-8.028, 3.698, -14.134], [-3.181, 0.86, -14.089], [-5.66, 2.167, -13.851], [-15.486, 5.359, -13.665], [-0.584, 0.473, -13.017], [-9.624, 2.794, -11.841], [-17.686, 2.467, -12.01], [-3.818, 4.574, -11.935], [-11.694, 4.027, -11.903], [-13.649, 2.531, -11.856], [-2.322, 2.541, -11.862], [-7.865, 4.528, -11.711], [-5.846, 3.243, -11.537], [-15.687, 3.805, -11.518], [-0.171, 3.764, -11.565], [-9.775, 1.462, -9.833], [-11.66, 5.458, -9.935], [-13.651, 1.236, -9.859], [-17.665, 1.25, -9.872], [-5.821, 1.53, -9.801], [-3.917, 5.598, -9.761], [-15.661, 5.445, -9.79], [-7.806, 0.174, -9.709], [-0.059, 5.418, -9.769], [-1.97, 1.385, -9.74], [-13.677, 2.724, -7.916], [-17.638, 2.694, -7.896], [-9.79, 2.811, -7.853], [-11.741, 4.172, -7.891], [-7.82, 4.198, -7.835], [-5.867, 2.812, -7.794], [-1.952, 2.788, -7.811], [-3.918, 4.178, -7.828], [-15.667, 4.081, -7.831], [-19.578, 4.119, -7.774], [-11.757, -0.007, -5.903], [-7.844, 0.016, -5.867], [-3.914, 0.009, -5.871], [0.016, 0.001, -5.862], [-15.664, -0.027, -5.891], [-13.708, 1.384, -5.905], [-9.802, 1.398, -5.896], [-5.878, 1.387, -5.869], [-1.954, 1.382, -5.871], [-17.622, 1.37, -5.888], [-9.802, 2.772, -3.921], [-5.881, 2.772, -3.921], [-1.96, 2.772, -3.921], [-17.643, 2.772, -3.921], [-13.722, 2.772, -3.921], [-11.762, 4.158, -3.921], [-7.841, 4.158, -3.921], [-3.921, 4.158, -3.921], [0.0, 4.158, -3.921], [-15.682, 4.158, -3.921], [-7.841, 0.0, -1.96], [-3.921, 0.0, -1.96], [0.0, 0.0, -1.96], [-15.682, 0.0, -1.96], [-11.762, 0.0, -1.96], [-9.802, 1.386, -1.96], [-5.881, 1.386, -1.96], [-1.96, 1.386, -1.96], [-17.643, 1.386, -1.96], [-13.722, 1.386, -1.96], [-5.881, 2.772, 0.0], [-1.96, 2.772, 0.0], [-17.643, 2.772, 0.0], [-13.722, 2.772, 0.0], [-9.802, 2.772, 0.0], [-7.841, 4.158, 0.0], [-3.921, 4.158, 0.0], [0.0, 4.158, 0.0], [-15.682, 4.158, 0.0], [-11.762, 4.158, 0.0], [-3.921, 0.0, 1.96], [0.0, 0.0, 1.96], [-15.682, 0.0, 1.96], [-11.762, 0.0, 1.96], [-7.841, 0.0, 1.96], [-5.881, 1.386, 1.96], [-1.96, 1.386, 1.96], [-17.643, 1.386, 1.96], [-13.722, 1.386, 1.96], [-9.802, 1.386, 1.96], [-1.96, 2.772, 3.921], [-17.643, 2.772, 3.921], [-13.722, 2.772, 3.921], [-9.802, 2.772, 3.921], [-5.881, 2.772, 3.921], [-3.921, 4.158, 3.921], [0.0, 4.158, 3.921], [-15.682, 4.158, 3.921], [-11.762, 4.158, 3.921], [-7.841, 4.158, 3.921], [-0.02, 0.005, 5.855], [-15.694, 0.005, 5.877], [-11.752, 0.021, 5.848], [-7.826, -0.009, 5.91], [-3.919, -0.03, 5.908], [-1.976, 1.384, 5.91], [-17.653, 1.383, 5.88], [-13.727, 1.381, 5.856], [-9.784, 1.393, 5.886], [-5.871, 1.382, 5.913], [-0.031, 4.138, 7.771], [-3.902, 4.111, 7.877], [-15.698, 4.163, 7.834], [-17.67, 2.789, 7.825], [-13.734, 2.806, 7.771], [-11.769, 4.193, 7.798], [-7.822, 4.153, 7.893], [-9.792, 2.802, 7.838], [-1.953, 2.695, 7.946], [-5.872, 2.735, 7.925], [-17.65, 1.41, 9.779], [-19.549, 5.426, 9.765], [-11.78, 0.137, 9.683], [-3.898, 5.449, 9.874], [-15.727, 5.589, 9.767], [-13.803, 1.48, 9.743], [-1.912, 1.29, 9.979], [-5.876, 1.276, 9.887], [-7.849, 5.488, 9.906], [-9.77, 1.409, 9.788], [-19.468, 3.824, 11.576], [-3.878, 3.853, 11.684], [-13.93, 3.182, 11.457], [-11.778, 4.182, 11.507], [-17.355, 2.583, 11.926], [-5.98, 2.645, 11.87], [-7.83, 4.201, 11.956], [-15.864, 4.618, 11.963], [-1.871, 2.487, 12.179], [-9.801, 2.812, 11.738], [-19.069, 0.461, 13.068], [-3.826, 5.385, 13.839], [-14.186, 2.135, 13.731], [-11.758, 3.265, 14.921], [-16.544, 0.862, 14.28], [-6.688, 1.142, 14.3], [-11.965, 0.343, 13.495], [-6.162, 3.948, 14.257], [-1.661, 1.288, 14.568], [-0.994, 4.07, 14.807], [-17.399, 3.65, 14.716], [-14.057, 4.828, 15.407], [-3.976, 2.64, 15.501], [-8.682, 4.286, 15.346], [-18.817, 1.093, 16.238], [-10.972, 5.632, 16.14], [-1.56, 2.522, 17.112], [-16.408, 5.207, 16.965], [-6.464, 2.572, 16.92], [-2.563, 5.333, 17.154], [-12.989, 1.863, 17.102], [-5.489, 5.322, 17.073], [-15.804, 2.406, 17.036], [-18.806, 3.914, 17.872], [-9.486, 1.663, 14.07], [-13.807, 5.154, 18.978], [-4.075, 2.526, 18.731], [-8.73, 6.396, 17.817], [-1.658, 3.896, 19.546], [-11.395, 1.125, 19.463], [-16.304, 3.884, 19.477], [-6.45, 1.116, 19.528], [-10.439, 3.114, 17.453], [-0.67, 1.138, 19.555], [-7.362, 3.883, 19.549], [-17.29, 1.097, 19.499], [-13.838, 2.464, 20.362], [-4.099, 5.246, 20.354], [-18.77, 3.891, 21.167], [-8.934, 1.154, 21.26], [-11.371, 2.421, 22.064], [-1.582, 5.263, 21.994], [-16.348, 2.474, 21.926], [-6.589, 5.229, 22.1], [-2.64, 2.425, 21.874], [-12.354, 5.223, 22.025], [-5.61, 2.486, 21.98], [-15.327, 5.283, 21.83]]}}], "run_times": ["structure search with the learned potential PET-MAD, 4 runs (194 to 201 atoms): 904 to 1,264 s each on 16 vCPUs (AMD EPYC).", "r²SCAN relaxation in our DFT code, 3 runs (201 atoms): 151 to 514 s each on 60 vCPUs (AMD EPYC, Intel Xeon).", "r²SCAN single point in our DFT code (201 atoms): 477 s on 60 vCPUs (AMD EPYC).", "r²SCAN single point in our DFT code, 3 runs (194 to 201 atoms): 187 to 252 s each on 60 vCPUs (AMD EPYC).", "r²SCAN relaxation in our DFT code (194 atoms): 530 s on 16 vCPUs (Intel Xeon)."]}